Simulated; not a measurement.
{"formula": "Rh3Cu7", "space_group": "C2/m", "property": "electric field gradients and quadrupole couplings", "method": {"name": "r²SCAN", "program": "dft", "known_error": "In our tests on 74 crystals, 83 quadrupole couplings of various elements lay typically 10% from the measured ones, and within 25% four times in five, though small ones can be far off."}, "notes": ["The gradients are for atoms at rest. Vzz is the tensor's principal value of largest size. A coupling is the size of eQVzz/h, for the isotope's tabulated quadrupole moment Q (Stone, IAEA, INDC(NDS)-0833, 2021). A site's number counts its element's sites in the structure's order."], "caution": "Some of these results are doubtful; see the notes after them.", "values": {"sites": {"Rh1": {"Vzz_1e21_V_per_m2": -2.24, "asymmetry": 0.17}, "Rh2": {"Vzz_1e21_V_per_m2": -3.3, "asymmetry": 0.06}, "Cu1": {"Vzz_1e21_V_per_m2": 1.79, "asymmetry": 0.21, "Vzz_axis": "along b", "isotope": "63Cu", "quadrupole_coupling_size_MHz": 9.51, "highest_NQR_line_MHz": 4.79}, "Cu2": {"Vzz_1e21_V_per_m2": -0.76, "asymmetry": 0.53, "Vzz_axis": "at 35° to its shortest bond (to Rh)", "isotope": "63Cu", "quadrupole_coupling_size_MHz": 4.05, "highest_NQR_line_MHz": 2.12}, "Cu3": {"Vzz_1e21_V_per_m2": 0.84, "asymmetry": 0.4, "Vzz_axis": "at 41° to its shortest bond (to Cu)", "isotope": "63Cu", "quadrupole_coupling_size_MHz": 4.47, "highest_NQR_line_MHz": 2.29}, "Cu4": {"Vzz_1e21_V_per_m2": 1.59, "asymmetry": 0.25, "Vzz_axis": "at 45° to its shortest bond (to Cu)", "isotope": "63Cu", "quadrupole_coupling_size_MHz": 8.45, "highest_NQR_line_MHz": 4.27}}}, "structure": {"cell": {"a": 13.194, "b": 3.668, "c": 5.175, "beta": 101.63}, "sites": [["Rh", "2a", 0, 0, 0], ["Rh", "4i", 0.1976, 0, 0.6007], ["Cu", "2c", 0, 0, 0.5], ["Cu", "4i", 0.1996, 0, 0.0977], ["Cu", "4i", 0.3998, 0, 0.1944], ["Cu", "4i", 0.4017, 0, 0.6975]], "relaxed_in": "r²SCAN", "starting_structure": "a calculated one from the Alexandria database"}, "ground_state": {"method": "r²SCAN", "program": "dft", "energy_above_hull_meV_per_atom": 55, "magnetic_order": "none"}, "notes_on_the_results": {"notes": ["By Löwdin's projections, Cu1's d orbitals hold 9.73 electrons, and dxy + dx²−y² − (dxz + dyz)/2 − dz² is −0.05, with z along the axis of Vzz; Cu3's d orbitals hold 9.75 electrons, and dxy + dx²−y² − (dxz + dyz)/2 − dz² is −0.06, with z along the axis of Vzz; Cu4's d orbitals hold 9.73 electrons, and dxy + dx²−y² − (dxz + dyz)/2 − dz² is −0.04, with z along the axis of Vzz. These counts move charge from anions to cations, so they compare only between sites with like neighbours, and to about 0.03 electron. A positive imbalance makes Vzz more positive, but uneven p orbitals, which aren't counted, often outweigh it.", "At Rh1 and Rh2, a coarser mesh of k-points may change the gradient by up to a quarter, or by 0.04 × 10²¹ V/m² where it is small."]}, "run_times": {"this_property": ["r²SCAN single point with electric field gradients, 2 runs (10 atoms): 47 s (1,600 k-points) and 2.5 min (3,600 k-points) on 16 vCPUs (Intel Xeon).", "r²SCAN single point (10 atoms, 768 k-points): 58 s on 16 vCPUs (Intel Xeon).", "Together these used 67 vCPU-minutes."]}}